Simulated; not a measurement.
{"formula": "C10H6Cu2N4", "space_group": "C2/c", "property": "refractive index and optical absorption", "method": {"name": "r²SCAN+rVV10 by independent particles, moved to HSE06's gap, without excitons, local fields, phonons or spin–orbit coupling", "program": "dft", "known_error": "In our tests on 54 crystals with direct gaps over 1.2 eV, it missed the refractive index measured below the gap by 3% on average, while Abbe numbers were about a quarter too high, and absorption near the edge was often only half the measured."}, "notes": ["Local fields would lower the index and the absorption most for light polarised perpendicular to its chains.", "The onsets share the error of HSE06's gap. In our tests on 80 compounds of Cu or Ag, HSE06 missed the measured gap by 0.35 eV on average, and was usually too narrow.", "Coordinates of k are in the reciprocal axes of the conventional cell.", "The remaining notes are on the crystal's structure and ground state.", "The gap in r²SCAN+rVV10 is typically 20 to 30% too narrow, by our tests."], "values": {"refractive_index_at_long_wavelengths": 1.95, "electronic_permittivity": 3.78, "refractive_index_at_589_nm": 2.05, "refractive_index_at_589_nm_by_polarisation": {"along a": 1.72, "perpendicular to the ab plane": 2.1, "along b": 2.29}, "birefringence_at_long_wavelengths": 0.452, "birefringence_at_589_nm": 0.567, "abbe_number": 9.6, "onset_of_direct_absorption_at_1_per_μm_eV": 2.91, "onset_above_band_gap_eV": 0.16, "onset_of_direct_absorption_at_10_per_μm_eV": 3.17, "direct_absorption_at_589_nm_per_μm": 0, "efficiency_of_an_ideal_solar_cell_0.5_μm_thick_by_direct_absorption_percent": 5.5}, "structure": {"cell": {"a": 11.923, "b": 10.352, "c": 8.865, "beta": 115.93}, "sites": [["Cu", "8f", 0.1132, 0.0951, 0.4267], ["C", "8f", 0.0476, 0.5, 0.3333], ["C", "8f", 0.0478, 0.2683, 0.8327], ["C", "8f", 0.0879, 0.3779, 0.4086], ["C", "8f", 0.0956, 0.3824, 0.9158], ["C", "8f", 0.1414, 0.0267, 0.6308], ["N", "8f", 0.0445, 0.2677, 0.3315], ["N", "8f", 0.1453, 0.0231, 0.2515], ["H", "8f", 0.0833, 0.1767, 0.8946], ["H", "8f", 0.157, 0.3705, 0.5384], ["H", "8f", 0.1693, 0.3834, 0.043]], "relaxed_in": "r²SCAN+rVV10", "starting_structure": "a measured one from the Crystallography Open Database"}, "ground_state": {"method": "r²SCAN+rVV10", "program": "dft", "energy_above_hull_meV_per_atom": 284, "magnetic_order": "none"}, "notes_on_the_results": {"notes": ["Every transition is moved up by 1.15 eV, which makes the least direct gap 2.85 eV, as in HSE06. The band gap in HSE06 is 2.75 eV, and without phonons nothing is absorbed between the two.", "The transition across r²SCAN+rVV10's least direct gap, at a point near k = (0.06, 0, 0.3), is weak: its Kane energy 2|p|²/m is 0.02 eV, as a mean over polarisations. The first transition at that point whose mean Kane energy is 1 eV or more lies 2.54 eV higher.", "The polarisations' onsets lie close together: their spread, from where one reaches 1 per μm to where all do, is 0.07 eV.", "Up to 10 eV, the mean ε₂, smoothed, has 5 peaks, of which the lowest in energy and the most prominent are 2.1 at 3.9 eV, 2.2 at 4.7 eV, 6.4 at 5.7 eV and 2.1 at 9.1 eV.", "Sunlight (AM1.5G) offers 3.5 mA/cm² above the band gap of 2.75 eV, of which a film 500 nm thick on a mirror, with no reflection at its front, absorbs 2.5 by direct transitions. With only the radiative loss of a perfect absorber with that gap, a film's efficiency would be 5.5%.", "The remaining notes are on the crystal's structure and ground state.", "Its volume ends 6% smaller than in the measured structure from which it began. The calculation leaves out thermal and zero-point expansion."]}, "run_times": {"this_property": ["HSE06 single point with band energies (44 atoms, 18 k-points, bands at 6 k-points): 61 s on 16 vCPUs (AMD EPYC).", "r²SCAN+rVV10 single point with independent-particle optics, 2 runs (44 atoms, 36 k-points): 32 s (1 k-point for the optics, 59 empty bands) and 4.7 min (114 empty bands) on 16 vCPUs (AMD EPYC).", "Together these used 99 vCPU-minutes."]}}